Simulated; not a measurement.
{"formula": "Fe2SbTe3", "space_group": "Pm", "property": "orbital make-up of the electronic states", "method": {"name": "r²SCAN, with Löwdin's projections of the states", "program": "our DFT code", "known_error": "In our tests on 61 crystals, our DFT code and VASP agreed within 0.05 eV on a centre and 1 point on a share nine times in ten, but another choice of orbitals often changes a share by 10 to 60% of itself, and typically moves a centre by 0.1 eV, or by 0.3 for an early metal's d and 0.7 for a metal's p."}, "notes": ["Our DFT code projects the states on free atoms' orbitals, made orthogonal by Löwdin's method, and our own script averages over energy, so counts and shares are approximate.", "A shell's centre is the mean energy of the middle 80% of its filled states, over all its element's atoms, and its marks are the means around their 10% and 90% points. Its count includes its share of the bonds, so a formally empty shell has one too.", "Energies are from the Fermi level, and states are counted down to −12 eV, or −17 for Sb 5s, Sb 5p, Te 5s and Te 5p. A shell may have gaps between its marks, so its centre is a mean and needn't be a level. Weight in a distant band can pull a mark far out, and the centre too.", "Densities of states are of both spins, and are converged to about 5%, except beside narrow peaks and in dips. Those at the Fermi level are averaged over about 0.1 eV, so beside a steep edge they take in its tail.", "The rest of the states lies in shells that aren't named, such as most elements' outer s, or in no orbital, as between the atoms. Most metals' empty p shells aren't projected on, so their neighbours' counts and shares take in part of that weight.", "These states are calculated without spin–orbit coupling, which would split Sb 5p and Te 5p.", "The remaining notes are on the crystal's structure and ground state.", "r²SCAN can give a metal moments that are too large, or that the real one lacks, and can choose the wrong order."], "caution": "The crystal's structure or ground state is in some doubt; see the notes after the results.", "values": {"filled_shells": {"Fe 3d": {"electrons_per_atom": 7.0, "centre_eV": -1.93, "lower_mark_eV": -3.9, "upper_mark_eV": -0.8}, "Sb 5s": {"electrons_per_atom": 1.7, "centre_eV": -9.65, "lower_mark_eV": -11.7, "upper_mark_eV": -5.7}, "Sb 5p": {"electrons_per_atom": 3.3, "centre_eV": -3.51, "lower_mark_eV": -7.4, "upper_mark_eV": -1.4}, "Te 5s": {"electrons_per_atom": 1.8, "centre_eV": -12.19, "lower_mark_eV": -13.7, "upper_mark_eV": -8.3}, "Te 5p": {"electrons_per_atom": 4.2, "centre_eV": -4.03, "lower_mark_eV": -6.8, "upper_mark_eV": -1.7}}, "states_at_the_fermi_level_per_eV_per_atom": 0.1, "mean_states_per_eV_per_atom_in_ranges_from_the_fermi_level": {"−1.5 to 0 eV": 0.85, "−0.3 to 0 eV": 0.11, "0 to 0.3 eV": 0.36, "0 to 1.5 eV": 0.67}, "shares_at_the_fermi_level_percent": {"Fe 3d": 58, "Te 5p": 22, "Sb 5p": 10, "Sb 5s": 4, "Te 5s": 3, "the rest": 4}, "states_at_the_fermi_level_per_eV_per_atom_of_its_element": {"Fe 3d": 0.18, "Sb 5s": 0.023, "Sb 5p": 0.06, "Te 5s": 0.006, "Te 5p": 0.045}}, "structure": {"cell": {"a": 5.342, "b": 3.8, "c": 6.322, "beta": 90.85}, "sites": [["Fe", "1a", 0, 0, 0], ["Fe", "1b", 0.4972, 0.5, 0.5024], ["Sb", "1a", 0.783, 0, 0.3543], ["Te", "1a", 0.2053, 0, 0.6394], ["Te", "1b", 0.2756, 0.5, 0.139], ["Te", "1b", 0.7204, 0.5, 0.8642]], "relaxed_in": "r²SCAN", "starting_structure": "a calculated one from the Materials Project"}, "ground_state": {"method": "r²SCAN", "program": "our DFT code", "energy_above_hull_meV_per_atom": 96, "magnetic_order": "antiferromagnetic", "kind_of_order_is_decided_in_this_method": false}, "notes_on_the_results": {"notes": ["Within 1.5 eV of the Fermi level the density of states, per eV and atom and averaged over about 0.1 eV, is highest (1.85) at −1.05 eV. It stays above half of that from −1.73 to −0.78 eV, which reaches beyond those 1.5 eV. Within 1.5 eV of the Fermi level it is lowest (0.084) at −0.05 eV.", "The remaining notes are on the crystal's structure and ground state.", "The magnetic order is undecided, since the lowest states are too close to rank with confidence."]}, "run_times": {"this_property": ["Our DFT code, r²SCAN single point with density of states (12 atoms, 225 k-points, 1,088-point k-mesh for the density of states, spin-polarised): 1.9 min on 16 vCPUs (AMD EPYC)."]}}